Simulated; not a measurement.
{"formula": "HoP5", "space_group": "P2_1/m", "property": "band gap", "method": {"name": "HSE06, without phonons or spin–orbit coupling", "program": "our DFT code", "known_error": "In our tests on six semiconductors with 4f electrons in the core, HSE06's gap was narrower than the measured one, mostly an edge of absorption, by 0.35 eV on average and by up to 0.6."}, "notes": ["HSE06's band edges were sought on its k-mesh, at points where the ground state's bands lie at or near their edges, and where its own levels pointed to a narrower gap. So a place that symmetry doesn't fix is usually taken from those bands, and is only rough.", "Real 4f levels can lie within the gap, and absorb light below it.", "Coordinates of k are in the reciprocal axes of the conventional cell.", "The remaining notes are on the crystal's structure and ground state.", "Ho is calculated as trivalent, with its 4f electrons held in the core, so their moment and levels are left out. Its PAW file is pslibrary's, regenerated with an added f projector that was set by agreement with VASP."], "values": {"band_gap_eV": 0.67, "gap_type": "indirect", "valence_top_at": "zone-boundary point k = (0.5, 0, 0)", "conduction_bottom_at": "near k = (0, 0.08, 0.5)", "least_direct_gap_eV": 1.35, "least_direct_gap_at": "near k = (0, 0.12, 0.5)"}, "structure": {"cell": {"a": 4.945, "b": 9.382, "c": 5.342, "beta": 102.37}, "sites": [["Ho", "2e", 0.0028, 0.25, 0.3474], ["P", "2e", 0.278, 0.25, 0.893], ["P", "4f", 0.2866, 0.5289, 0.4037], ["P", "4f", 0.3842, 0.5924, 0.0445]], "relaxed_in": "r²SCAN", "starting_structure": "a calculated one from the Materials Project"}, "ground_state": {"method": "r²SCAN", "program": "our DFT code", "energy_above_hull_meV_per_atom": 0, "band_gap_eV": 0.31, "magnetic_order_without_4f_moments": "none"}, "run_times": {"this_property": ["Our DFT code, HSE06 single point with band energies (12 atoms, 72 k-points, bands at 5 k-points): 3.5 min on 16 vCPUs (AMD EPYC)."]}}